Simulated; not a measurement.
{"formula": "Ba3Sr4O7", "space_group": "Immm", "property": "point defect", "of": {"defect": "La on Ba's site", "site": ["Ba", "2a", 0, 0, 0]}, "method": {"name": "r²SCAN supercell at one k-point, searched from several starting structures in PBEsol, relaxed in VASP, given its energies by single points in our DFT code, corrected for its size, and set against HSE06's band edges", "program": "VASP 6.6.1 for the supercells' structures, with our DFT code for their energies, our DFT code for the band edges and the permittivity, and pydefect 0.10.1 for the correction", "known_error": "Twenty donors' levels were 0.15 eV from measured ones on average, but the seven deeper than 0.1 eV were 0.4 off and the worst 1.4; formation energies were 0.5 eV off for Schottky and Frenkel pairs, nearly all in halides, and a like calculation of neutral oxygen vacancies was 0.8 eV off. All those tests but the oxygen vacancies' had VASP's energies for the supercells, and not our DFT code's. The cells weren't relaxed again in our DFT code, which would usually change the energies only slightly."}, "notes": ["Charges from +1 to −1 were calculated, in a supercell of 84 atoms whose images lie 11.3 Å apart. There, at one mean-value k-point, away from Γ, VASP relaxed eleven defect structures with PBEsol, and then, with r²SCAN, the best at each charge that the defect held. A relaxation stops, often at its first step in the second functional, once it is predicted to gain under 4 meV more in the first or 8 meV in the second, and that gain is counted. One that runs out of steps may have up to 50 meV left. The size correction (after Kumagai and Oba) uses a static permittivity of 28 to 43 by axis. Of two sites it is on the one that is lowest at a charge of +1, by 0.14 eV in PBEsol. Its other charges were started only there, and on another site its levels may differ.", "The remaining notes are on the crystal's structure and ground state.", "The gap in r²SCAN is typically 20 to 30% too narrow, by our tests."], "caution": "Some of these results are doubtful; see the notes after them.", "structure": {"cell": {"a": 3.763, "b": 5.336, "c": 26.466}, "sites": [["Ba", "2a", 0, 0, 0], ["Ba", "4i", 0, 0, 0.1451], ["Sr", "4i", 0, 0, 0.2852], ["Sr", "4i", 0, 0, 0.4282], ["O", "2d", 0.5, 0, 0.5], ["O", "4j", 0.5, 0, 0.0735], ["O", "4j", 0.5, 0, 0.2221], ["O", "4j", 0.5, 0, 0.3597]], "relaxed_in": "r²SCAN", "starting_structure": "a calculated one from the Materials Project"}, "values": {"host_band_gap_eV": 3.86, "stable_charges": [1, 0], "further_charges_may_be_stable": true, "transition_levels": [{"charges": "+1/0", "above_valence_band_eV": 3.85, "below_conduction_band_eV": 0.0, "kind": "shallow donor"}], "formation_energy_with_fermi_level_at_valence_band_top_eV": {"+1": -3.68, "0": 0.17}, "formation_energy_with_fermi_level_in_mid_gap_eV": -1.75, "growth_for_these_energies": {"favours_the_defect": "most", "chemical_potentials_from_elements_at_0_K_eV": {"La": -1.06, "Ba": -0.06}, "in_equilibrium_with": ["the phases into which the crystal would decompose, in its place", "solid BaO from the Materials Project", "solid Ba₂O from our own calculations", "solid BaLa₂O₄ from the Materials Project"]}}, "ground_state": {"method": "r²SCAN", "program": "our DFT code", "energy_above_hull_meV_per_atom": 36, "magnetic_order": "none"}, "notes_on_the_results": {"notes": ["Aligned by the mean electrostatic potential, HSE06's valence-band top lies 0.75 eV below r²SCAN's, and its conduction-band bottom 0.33 eV above r²SCAN's, whose gap is 2.78 eV with the supercell's settings. Unless it is said below, a deep level stays put while those edges move, so its depth changes by that edge's shift.", "The formation energies and levels are from single points in our DFT code with r²SCAN, at the same k-point, on the structures that VASP relaxed: the perfect cell's and the defect's at a charge of +1. The elements' energies are our DFT code's too, as the chemical potentials are. The structures, the spins, the orbitals that decide which states count and the band masses are VASP's. So are r²SCAN's own gap and band edges above.", "The level (+1/0) is shallow: no deeper state of its electron was found by a search that began in PBEsol, and a hydrogen-like model with a calculated band mass of 0.5 free-electron masses binds it by under 0.01 eV.", "At a charge of +1, it has 6 O at 2.48 Å, where Ba had 6 O at 2.67 to 2.71 Å.", "These energies put the crystal 36 meV per atom above its competing phases of other formulas, so it is taken as level with them, which narrows the chemical potentials' range or fixes them.", "Where La has a partly filled d or f shell, its levels are less sure, since r²SCAN misplaces such a shell. At a charge of −1 the extra electrons spread widely from each of the search's usual starting structures that settled in PBEsol, whose conduction band lies too low. So four distorted starting structures were relaxed again at a k-point where that band lies 0.54 eV higher. None gave a settled structure with those electrons localised in the gap. A DX centre isn't ruled out.", "O₂ is taken as no richer than at 1000 K and 1 bar, and all else is at 0 K. With the Fermi level less than 3.68 eV above the valence-band top its energy is below zero, so it would form until it had pushed the Fermi level back.", "Only the nearest neighbours are listed, so longer bonds may be left out. HSE06 often makes so wide a gap too narrow, by a few tenths of an eV or, in the widest, by over 2 eV, so levels may lie further from one edge or both than is given, and one just inside the true gap may be missed. The edges' error also passes into the formation energies of charged states, and of those with a shallow or localised carrier."]}, "run_times": {"this_property": ["Our DFT code, r²SCAN single point, 3 runs: from 7 s (14 atoms, 48 k-points) to 42 s (84 atoms, 1 k-point) on 4 vCPUs (Intel Xeon), summing to 86 s.", "Our DFT code, HSE06 single point with band energies (14 atoms, 49 k-points, bands at 3 k-points): 86 s on 16 vCPUs (AMD EPYC).", "Our DFT code, r²SCAN single point with band energies (14 atoms, 120 k-points, bands at 4 k-points): 12 s on 4 vCPUs (Intel Xeon 6975P-C).", "Our DFT code, r²SCAN DFPT Γ-point phonons, permittivity and Born charges with their ground state (14 atoms, 49 k-points, further k-points of its own for the field's response): 91 s on 4 vCPUs (Intel Xeon 6975P-C).", "pydefect, finite-size charge corrections, 10 runs: 2 to 3 s each on 4 vCPUs, summing to 24 s.", "Its runs, timed or not, include those on the perfect crystal, and any on an element, but not those behind its hull of competing phases."]}}